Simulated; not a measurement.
{"formula": "ZrO2", "space_group": "P4_2/nmc", "property": "relaxed structure and ground state", "method": {"name": "r²SCANh", "program": "dft", "in_general": "The crystal is relaxed with density functional theory in a plane-wave PAW code, using r²SCANh, a hybrid of r²SCAN with a tenth of exact exchange, with spin. DFT starts from a learned potential's guess (PET-MAD or PET-OMat) where that lies near the starting structure, and from the starting structure too where the guess goes far. A few collinear magnetic orders are tried wherever a moment survives, and the relaxation keeps the starting symmetry unless such an order lowers it. All this is at 0 K, for perfectly ordered crystals, without zero-point energy, spin–orbit coupling, a Hubbard U or long-range dispersion forces. Here r²SCAN relaxes each crystal first and searches its magnetic orders. r²SCANh then relaxes it again on a coarser k-mesh, and its energy is corrected to the usual mesh by the change that r²SCAN shows between the two. That leaves an error of about 2 meV per atom in an insulator, and up to 20 in a metal. Where both functionals give a crystal no moments and a gap of over 0.15 eV, and r²SCAN shows that the coarser mesh displaces its structure, that is corrected in the same way."}, "structure": {"origin_choice": 2, "cell": {"a": 3.593, "c": 5.209}, "sites": [["Zr", "2a", 0.75, 0.25, 0.75], ["O", "4d", 0.25, 0.25, 0.0521]], "relaxed_in": "r²SCANh", "starting_structure": "a calculated one from the Materials Project", "before_relaxation": {"space_group": "P4_2/nmc", "origin_choice": 2, "cell": {"a": 3.6, "c": 5.225}, "sites": [["Zr", "2a", 0.75, 0.25, 0.75], ["O", "4d", 0.25, 0.25, 0.0518]]}}, "values": {"volume_Å3_per_atom": 11.21, "density_g_per_cm3": 6.09, "formation_energy_eV_per_atom": -3.752, "band_gap_eV": 5.51, "least_direct_gap_eV": 5.62, "magnetic_order": "none"}, "notes_on_the_results": {"notes": ["Relaxed ZrO₂: space group P4_2/nmc, 6 atoms in the primitive cell, 11.21 Å³ per atom, 6.09 g/cm³", "Neighbours: Zr has 8 O (4 at 2.07 and 4 at 2.39 Å) [distorted ZrO₈ cube]. O has 4 Zr (2 at 2.07 and 2 at 2.39 Å, the nearest two 120° apart). The shortest Zr–Zr distance is 3.59 Å.", "Formation energy: −3.752 eV per atom, from ω-Zr (space group P6/mmm; r²SCANh puts this form 13 meV per atom lower than hcp Zr) and O₂ molecules.", "Magnetism: no moments.", "r²SCAN had relaxed the crystal to 11.30 Å³ per atom.", "Band gap (r²SCANh): 5.51 eV, indirect, from a point near k = (0.22, 0.22, 0) to Γ. The least direct gap is 5.62 eV, at Γ. On this structure r²SCAN's gap is 4.61 eV, and its least direct gap is 4.73 eV. Here k is in the reciprocal axes of the conventional cell."]}, "run_times": {"this_calculation": ["r²SCAN single point, 4 runs (6 atoms): from 1 s (75 k-points) to 6 s (150 k-points, spin-polarised) on 4 vCPUs, summing to 13 s.", "r²SCAN relaxation (6 atoms, 150 k-points, 6 steps): 12 s on 4 vCPUs (Intel Xeon).", "r²SCANh relaxation (6 atoms, 75 k-points, 6 steps): 34 s on 16 vCPUs (AMD EPYC).", "r²SCAN single point with band energies, 2 runs (6 atoms, 150 k-points): 3 s (bands at 97 k-points) and 3 s (bands at 10 k-points) on 4 vCPUs (AMD EPYC).", "r²SCANh single point with band energies (6 atoms, 72 k-points, bands at 3 k-points): 13 s on 16 vCPUs (AMD EPYC).", "Together these used 15 vCPU-minutes."]}}